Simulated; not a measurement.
{"formula": "Sr2CrPt4Ge3", "space_group": "P-4m2", "property": "altermagnetism and spin splitting", "method": {"name": "r²SCAN", "program": "dft", "known_error": "Its classing of a given order agreed with a second analysis for all 137 antiferromagnets in our tests, so it is as sure as the calculated order and structure."}, "notes": ["These values belong to the calculated collinear order, which may well not be the real one, and another order would have others.", "In the calculated order, spins are opposed in all of the Cr–Cr pairs at 4.30 Å and in none at 6.09 Å. The real crystal's pattern can be another.", "The values leave out spin–orbit coupling.", "The remaining notes are on the crystal's structure and ground state.", "r²SCAN puts the magnetic metals Cr, Fe and Co too low in energy beside many of their compounds, so one that has been made can seem unstable, most of all where that element is among its competing phases.", "r²SCAN can give a metal moments that are too large, or that the real one lacks, and can choose the wrong order."], "structure": {"cell": {"a": 4.305, "c": 10.563}, "sites": [["Sr", "2g", 0, 0.5, 0.2507], ["Cr", "1a", 0, 0, 0], ["Pt", "1c", 0.5, 0.5, 0.5], ["Pt", "1d", 0, 0, 0.5], ["Pt", "2g", 0, 0.5, 0.8662], ["Ge", "1b", 0.5, 0.5, 0], ["Ge", "2g", 0, 0.5, 0.6297]], "relaxed_in": "r²SCAN", "starting_structure": "a calculated one from the Alexandria database"}, "values": {"is_altermagnet": false, "largest_spin_moment_within_a_sphere_μB": 3.35}, "ground_state": {"method": "r²SCAN", "program": "dft", "energy_above_hull_meV_per_atom": 55, "magnetic_order": "antiferromagnetic"}, "notes_on_the_results": {"notes": ["It isn't an altermagnet, since a translation takes one spin's atoms to the other's, which makes the two spins' bands the same at every k-point. None of the orders that were searched is one."]}}